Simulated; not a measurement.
{"formula": "ScRh2Ge", "space_group": "I4/mmm", "property": "relaxed structure and formation energy", "method": {"name": "r²SCAN", "program": "dft", "known_error": "On alloys and other crystals with few anions or none in our tests, it missed measured formation enthalpies by 0.05 eV per atom and volumes by 1.5% on average. Its competing phases and elements may have used any of our builds. Put on one zero, their energies agreed within 0.13 meV per atom in nine of ten, but about one magnetic run in fifty ended in another state."}, "notes": ["A learned potential took the relaxation's first steps, and DFT finished it. No distortion of lower symmetry was looked for, except any that an order of spins or orbitals brings, so the crystal may be unstable against one.", "The hull is built from a list of measured and predicted phases of these elements, in the same method. Most of those were relaxed by a learned potential and then loosely by DFT, which in a few left the potential's cell as it was.", "In our tests the cohesive energies of 22 transition metals missed by 0.4 eV per atom on average, and a compound carries its elements' errors in proportion.", "The states at the Fermi level are averaged over about 0.1 eV.", "The formation energy is relative to hcp Sc (ferromagnetic in r²SCAN, unlike the real metal; the moments lower that metal by about 40 meV per Sc atom), fcc Rh and diamond Ge."], "caution": "Some of these results are doubtful; see the notes after them.", "values": {"formation_energy_eV_per_atom": -0.914, "energy_above_hull_meV_per_atom": 19, "cohesive_energy_eV_per_atom": 5.61, "band_gap_eV": 0.0, "states_at_fermi_level_per_eV_per_atom": 0.25, "unenhanced_sommerfeld_coefficient_mJ_per_K2_per_mol_of_atoms": 0.59, "density_g_per_cm3": 9.03, "volume_Å3_per_atom": 14.87, "magnetic_order": "none", "dimensions_of_bonding": 3, "is_polar": false, "nearest_neighbours_Å": {"Rh–Ge": 2.7, "Sc–Rh": 2.7}, "neighbours": {"Sc": "8 Rh at 2.70 Å and 4 Ge at 2.95 Å [cuboctahedron]", "Rh": "4 Sc at 2.70 Å, 4 Ge at 2.70 Å and 4 Rh at 2.95 Å [cuboctahedron]", "Ge": "8 Rh at 2.70 Å and 4 Sc at 2.95 Å [cuboctahedron]"}, "lowest_mixture_of_other_formulas": [{"formula": "Sc4Rh7Ge6", "space_group": "Im-3m", "share_of_atoms": 0.567, "formation_energy_eV_per_atom": -0.982, "structure_is_from": "the Materials Project"}, {"formula": "Sc2Rh5Ge", "space_group": "Pbam", "share_of_atoms": 0.4, "formation_energy_eV_per_atom": -0.852, "structure_is_from": "Alexandria"}, {"formula": "ScRh", "space_group": "Pm-3m", "share_of_atoms": 0.033, "formation_energy_eV_per_atom": -1.075, "structure_is_from": "the Materials Project"}], "energy_above_that_mixture_meV_per_atom": 19}, "structure": {"cell": {"a": 4.169, "c": 6.845}, "sites": [["Sc", "2a", 0, 0, 0], ["Rh", "4d", 0, 0.5, 0.25], ["Ge", "2b", 0, 0, 0.5]], "relaxed_in": "r²SCAN", "before_relaxation": {"source": "a calculated one from the Alexandria database", "space_group": "I4/mmm", "cell": {"a": 4.211, "c": 6.869}, "sites": [["Sc", "2a", 0, 0, 0], ["Rh", "4d", 0, 0.5, 0.25], ["Ge", "2b", 0, 0, 0.5]]}}, "notes_on_the_results": {"notes": ["Learned potentials relaxed some other structures of this formula and put them higher, and DFT didn't calculate them, so one may still be lower.", "No lower state came from starting with parallel spins."]}, "run_times": {"relaxation_and_ground_state": ["The learned potential PET-MAD, first guess at the structure, which DFT may not use (4 atoms): 16 s on 4 vCPUs (AMD EPYC).", "r²SCAN single point, 4 runs (4 atoms): from 6 s (600 k-points, light settings) to 8 s (600 k-points, spin-polarised, light settings) on 4 vCPUs (AMD EPYC), summing to 29 s.", "r²SCAN relaxation (4 atoms, 600 k-points, 7 steps): 11 s on 4 vCPUs (AMD EPYC).", "r²SCAN relaxation (4 atoms, 3,888 k-points, 5 steps): 12 s on 16 vCPUs (AMD EPYC).", "r²SCAN single point with band energies (4 atoms, 800 k-points, bands at 301 k-points): 13 s on 4 vCPUs (AMD EPYC).", "Together these used 7.8 vCPU-minutes."]}}